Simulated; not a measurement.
{"formula": "MnCo2Ga4", "space_group": "P4/mmm", "property": "dilute substitutional solute", "of": {"solute": "Fe"}, "method": {"name": "r²SCAN supercell, relaxed in a fixed cell and corrected for its strain", "program": "dft", "known_error": "In pure non-magnetic metals, plain r²SCAN missed 22 measured heats of solution by 0.13 eV on average and up to 0.5, 32 changes of volume by 0.6 Å³ and up to 3.8, with transition metals' the worst, and 18 bindings with a vacancy by 0.07 eV and up to 0.2, and all three heats at saturation were 0.3 to 0.7 eV too high; no compound was checked; no magnet was checked in this functional."}, "notes": ["One atom of Fe took the place of one of Co or Mn or Ga in an antiferromagnetic supercell of 56 atoms that repeats every 10.0 Å, and the atoms were relaxed in the fixed cell. Each of four unlike sites was calculated.", "An element's sites are numbered in the order in which the structure lists them.", "The remaining notes are on the crystal's structure and ground state.", "r²SCAN puts the magnetic metals Cr, Fe and Co too low in energy beside many of their compounds, so one that has been made can seem unstable, most of all where that element is among its competing phases.", "r²SCAN can give a metal moments that are too large, or that the real one lacks, and can choose the wrong order."], "caution": "Some of these results are doubtful; see the notes after them.", "structure": {"cell": {"a": 4.041, "c": 5.855}, "sites": [["Mn", "1a", 0, 0, 0], ["Co", "1b", 0, 0, 0.5], ["Co", "1c", 0.5, 0.5, 0], ["Ga", "4i", 0, 0.5, 0.2703]], "relaxed_in": "r²SCAN", "starting_structure": "a calculated one from the Alexandria database"}, "values": {"replaces": "Co", "site": ["Co", "1c", 0.5, 0.5, 0], "heat_of_solution_from_its_element_eV": 0.0, "chemical_potential_of_the_replaced_atom_for_that_heat_from_its_element_eV": -0.31, "heat_of_solution_at_saturation_eV": 0.24, "change_of_volume_Å3_per_solute_atom": 2.2, "solute_moment_μB": 2.4}, "ground_state": {"method": "r²SCAN", "program": "dft", "energy_above_hull_meV_per_atom": 31, "magnetic_order": "antiferromagnetic", "kind_of_order_is_decided_in_this_method": false}, "notes_on_the_results": {"notes": ["Those differ slightly, which adds to the error of any difference between the runs, and can by itself fail a check.", "Its heat of solution on Co2 is 0.00 eV, counted from ferromagnetic bcc Fe (space group Im-3m). By these energies the host lies above a mixture of other phases, and so can't grow in equilibrium. The conditions that those would set stand in for its growth, with a chemical potential, counted from the element at 0 K, of −0.31 eV for Co. The heat would be 0.05 eV on Mn, 0.22 eV on Co1 and 0.56 eV on Ga. At saturation the heat on Co2 is 0.24 eV, with chemical potentials, counted from the elements at 0 K, of −0.23 eV for Fe and −0.31 eV for Co, in equilibrium with solid CoGa₂ (structure by analogy), solid MnGa from the Materials Project, solid Mn₂CoGa from our own calculations and solid Co₂FeGa from the Materials Project. That heat depends on how stable solid CoGa₂ and solid Mn₂CoGa really are, for which only a predicted structure was used. The higher the heat at saturation, the less dissolves. The host lies 31 meV per atom above its competing phases of other formulas, and is taken as level with them for the chemical potentials, which is a convention: setting them by the host and some of those phases could move a heat by many times that much. r²SCAN puts the magnetic metal Fe too low in energy beside many of its compounds, so a heat that is counted from it may be some tenths of an eV too high, above all where the solute loses its moment.", "With the Fe on Co2, relaxing moves the nearest atoms: 8 Ga by 0.04 Å outwards; 4 Mn by between 0.13 Å inwards and 0.04 Å outwards. The Fe stays on the site, and as nearest neighbours has 8 Ga at 2.61 Å and 4 Mn at 2.68 to 2.94 Å. By the cell's stress and the host's bulk modulus, each atom of Fe would swell the crystal by 2.2 Å³, or 16% of a mean atom's volume. The Fe has a moment of 2.42 μB. A real solute's may fluctuate or be screened, which this calculation can't show, and its size and heat depend on it. The cell has a net moment of 0.27 μB, along the solute's.", "On Mn the Fe would change the volume by −2.7 Å³, has a moment of 2.21 μB, and has 8 Ga at 2.53 Å and 6 Co at 2.88 to 2.93 Å. On Co1 it would change the volume by +2.9 Å³, has a moment of 2.18 μB, and has 8 Ga at 2.44 Å. On Ga it would change the volume by −1.2 Å³, has a moment of 3.01 μB, and has 4 Co at 2.46 to 2.53 Å, 2 Mn at 2.55 Å and 6 Ga at 2.72 to 2.95 Å.", "No site between the atoms was calculated. Each cell was relaxed again after the Fe had been pushed 0.3 Å off its place, so that no symmetry could hold it. That gained no more than 0.02 eV. A lower form may still have been missed. Zero-point motion and the entropy of vibrations are left out.", "The remaining notes are on the crystal's structure and ground state.", "The magnetic order is undecided, since the lowest states are too close to rank with confidence.", "In its magnetic order, a distortion strains the crystal by up to 1.6%, which is averaged out in the structure that is given."]}, "run_times": {"this_property": ["Choice of a supercell: 1 s on 16 vCPUs (AMD EPYC).", "r²SCAN single point, 15 runs (spin-polarised): from 36 s (14 atoms, 768 k-points) to 45 min (56 atoms, 192 k-points) on 16 vCPUs, summing to 73 min.", "r²SCAN relaxation in a fixed cell, 12 runs (56 atoms, 3×3×3 k-mesh, spin-polarised): from 51 s (5 steps) to 9.8 min (6 steps) on 16 vCPUs, summing to 41 min.", "r²SCAN relaxation in a fixed cell (56 atoms, 3×3×3 k-mesh, spin-polarised, 5 steps): 1.8 h on 16 vCPUs (Intel Xeon).", "Together these used 59 vCPU-hours.", "Its runs, timed or not, include those on the perfect crystal, but not any shared ones behind its elements' energies and its competing phases."]}}